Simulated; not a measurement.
{"formula": "LiNbO3", "space_group": "R3c", "property": "point defect", "of": {"defect": "F on O's site"}, "method": {"name": "r²SCAN supercell at one k-point, searched from several starting structures in PBEsol, relaxed in VASP, given its energies by single points in our DFT code, corrected for its size, and set against HSE06's band edges, with VASP's changes of energy in a larger supercell of 190 atoms", "program": "VASP 6.6.1 for the supercells' structures, with our DFT code for their energies, our DFT code for the band edges and the permittivity, and pydefect 0.10.1 for the correction", "known_error": "Twenty donors' levels were 0.15 eV from measured ones on average, but the seven deeper than 0.1 eV were 0.4 off and the worst 1.4; formation energies were 0.5 eV off for Schottky and Frenkel pairs, nearly all in halides, and a like calculation of neutral oxygen vacancies was 0.8 eV off; those tests had no larger supercell. All those tests but the oxygen vacancies' had VASP's energies for the supercells, and not our DFT code's. The cells weren't relaxed again in our DFT code, which would usually change the energies only slightly. A capture's relaxation and emission peak are more sensitive to that."}, "notes": ["Charges from +1 to −1 were calculated, in a supercell of 80 atoms whose images lie 10.3 Å apart. There, at one mean-value k-point, away from Γ, VASP relaxed twelve defect structures with PBEsol, and then, with r²SCAN, the best at each charge that the defect held. A relaxation stops, often at its first step in the second functional, once it is predicted to gain under 4 meV more in the first or 8 meV in the second, and that gain is counted. One that runs out of steps may have up to 50 meV left. The size correction (after Kumagai and Oba) uses a static permittivity of 24 to 39 by axis.", "Only the nearest neighbours are listed, so longer bonds may be left out. In such a compound of Nb, HSE06's gap may be too wide as well as too narrow, and the levels' depths err with it. The edges' error also passes into the formation energies of charged states, and of those with a shallow or localised carrier.", "The remaining notes are on the crystal's structure and ground state.", "In a wide-gap oxide of Ti, V, Nb, Ta, Mo or W, the gap in r²SCAN is typically 0 to 15% below the measured edge of absorption, by our tests."], "structure": {"cell": {"a": 5.137, "c": 13.885}, "sites": [["Li", "6a", 0, 0, 0], ["Nb", "6a", 0, 0, 0.2178], ["O", "18b", 0.0448, 0.3436, 0.2808]], "relaxed_in": "r²SCAN", "starting_structure": "a measured one from the Crystallography Open Database"}, "values": {"host_band_gap_eV": 5.03, "stable_charges": [1, 0], "further_charges_may_be_stable": true, "transition_levels": [{"charges": "+1/0", "above_valence_band_eV": 4.38, "below_conduction_band_eV": 0.65, "kind": "electron localised at the defect"}], "formation_energy_with_fermi_level_at_valence_band_top_eV": {"+1": -3.59, "0": 0.8}, "formation_energy_with_fermi_level_in_mid_gap_eV": -1.07, "growth_for_these_energies": {"favours_the_defect": "most", "chemical_potentials_from_elements_at_0_K_eV": {"F": -4.33, "O": -3.55}, "in_equilibrium_with": ["solid LiNb₃O₈ from the Materials Project", "solid LiF from the Materials Project", "solid LiNbO₂ from the Materials Project"]}, "unpaired_electrons": {"+1": 0, "0": 1}}, "ground_state": {"method": "r²SCAN", "program": "our DFT code", "energy_above_hull_meV_per_atom": 0, "magnetic_order": "none"}, "notes_on_the_results": {"notes": ["Aligned by the mean electrostatic potential, HSE06's valence-band top lies 0.72 eV below r²SCAN's, and its conduction-band bottom 0.37 eV above r²SCAN's, whose gap is 3.94 eV with the supercell's settings. Unless it is said below, a deep level stays put while those edges move, so its depth changes by that edge's shift.", "The formation energies and levels are from single points in our DFT code with r²SCAN, at the same k-point, on the structures that VASP relaxed: the perfect cell's and the defect's at a charge of +1, and also as the trapped electron distorts it. The elements' energies are our DFT code's too, as the chemical potentials are. The structures, the spins, the orbitals that decide which states count, the changes in the larger supercell and the relaxation that follows a capture are VASP's. So are r²SCAN's own gap and band edges above, and the energy by which the perfect crystal traps a carrier, which therefore compares only roughly with the energies here.", "With r²SCAN, VASP also relaxed the states that are stable or nearly so in a larger supercell, of 190 atoms whose images lie 13.7 Å apart, and corrected them likewise. That changed their energies by −0.02 eV at +1 and −0.03 eV at 0 with the electron trapped. The results include those changes, while the structures, the relaxation that follows a capture and any other state's energy are the first cell's. Counting from the valence-band top, the first cell alone gave (+1/0) at 4.39 eV.", "At the level (+1/0) the electron is localised on a single Nb (one with 1 F and 5 O neighbours). Its energy is taken from the orbital that it fills, in the distorted cell with that orbital empty, since r²SCAN would spread it out, and moves with the conduction-band bottom from r²SCAN to HSE06. It isn't known whether the defect can turn negative, since no starting structure put a second electron into the first one's distortion.", "At a charge of +1, it has 2 Li at 2.04 to 2.32 Å and 2 Nb at 2.15 to 2.26 Å, where O had 2 Nb at 1.88 to 2.14 Å and 2 Li at 2.05 to 2.24 Å. At a charge of 0 the defect has the localised electron. 64% of its orbital is on one Nb, with 9% on another Nb nearby. The first Nb's 5 bonds to O, of 1.88 to 2.12 Å, lengthen by between 0.00 and 0.10 Å, and its bond to F, of 2.15 Å, lengthens by 0.01 Å.", "No figures are given for its capture of a hole at a charge of 0, since this study doesn't settle them.", "By this method an electron also traps itself in the perfect crystal, by 0.37 eV, so no more than the rest of its depth binds it to the defect.", "F₂ and O₂ are taken as no richer than at 1000 K and 1 bar, and all else is at 0 K. With the Fermi level less than 3.59 eV above the valence-band top its energy is below zero, so it would form until it had pushed the Fermi level back."]}, "run_times": {"this_property": ["Our DFT code, r²SCAN single point, 4 runs: from 6 s (10 atoms, 108 k-points) to 37 s (80 atoms, 1 k-point, charged cell) on 4 vCPUs, summing to 95 s.", "Our DFT code, HSE06 single point with band energies (10 atoms, 4×4×4 k-mesh, bands at 5 k-points): 23 s on 16 vCPUs (AMD EPYC).", "Our DFT code, r²SCAN single point with band energies, 2 runs (10 atoms, 6×6×6 k-mesh): 8 s (bands at 4 k-points) and 19 s (bands at 18 k-points) on 4 vCPUs.", "Our DFT code, r²SCAN DFPT Γ-point phonons, permittivity and Born charges with their ground state (10 atoms, 108 k-points, 108-point k-mesh for the density and further k-points of its own for the field's response): 26 s on 4 vCPUs (AMD EPYC 9R45).", "pydefect, finite-size charge corrections, 18 runs: 2 to 4 s each on 4 vCPUs, summing to 43 s.", "Its runs, timed or not, include those on the perfect crystal, and any on an element, but not those behind its hull of competing phases."]}}